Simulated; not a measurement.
{"formula": "LiCoN", "space_group": "Pnma", "property": "effective masses", "method": {"name": "r²SCAN without spin–orbit coupling or phonons, as the bare bands' conductivity masses, averaged over each edge's carriers at 300 K", "program": "The DFT code and BoltzTraP2 26.3.1", "known_error": "We have no test on magnets, whose masses depend strongly on the functional."}, "notes": ["A carrier's mass is the harmonic mean over directions.", "The distance to the next band is the least at one k-point, among the states within 0.1 eV of the edge.", "The masses are averaged over magnetic domains.", "The moments are held in their order, which a real crystal may have lost at 300 K. Another order, even of nearly the same energy, can halve or double a heavy mass.", "The remaining notes are on the crystal's structure and ground state.", "r²SCAN can choose the wrong magnetic order, or give one to a crystal that really has none.", "r²SCAN puts the magnetic metals Cr, Fe and Co too low in energy beside many of their compounds, so this crystal's energy above the hull may be too high."], "caution": "Some of these results are doubtful; see the notes after them.", "structure": {"cell": {"a": 9.968, "b": 2.849, "c": 4.255}, "sites": [["Li", "4c", 0.0515, 0.25, 0.202], ["Co", "4c", 0.2181, 0.25, 0.7335], ["N", "4c", 0.358, 0.25, 0.439]], "relaxed_in": "r²SCAN", "starting_structure": "a calculated one from the Materials Project"}, "values": {"electron_mass_mₑ": 1.2, "electron_masses_by_direction_mₑ": {"along b": 0.62, "along a": 2.0, "along c": 2.1}, "electron_density_of_states_mass_mₑ": 2.0, "effective_density_of_conduction_states_at_300_K_per_cm3": 6.9e+19, "distance_to_the_next_conduction_band_of_its_spin_eV": 0.13, "hole_mass_mₑ": 2.0, "hole_masses_by_direction_mₑ": {"along b": 1.6, "along c": 1.7, "along a": 3.8}, "hole_density_of_states_mass_mₑ": 5.1, "effective_density_of_valence_states_at_300_K_per_cm3": 2.9e+20, "distance_to_the_next_valence_band_of_its_spin_eV": 0.06}, "ground_state": {"method": "r²SCAN", "program": "dft", "energy_above_hull_meV_per_atom": 14, "magnetic_order": "antiferromagnetic"}, "notes_on_the_results": {"notes": ["The gap of these bands, 0.21 eV, is well under HSE06's, 1.11, but HSE06 can overstate the gaps of such compounds, so either may be the nearer.", "The real crystal may be a metal, without these band edges.", "The magnetic cell is twice as large as the crystal's primitive cell. That folds the bands, so the next band can be the same one, brought from another wavevector.", "The remaining notes are on the crystal's structure and ground state.", "In its magnetic order, a distortion strains the crystal by up to 0.5% and shifts atoms by up to 0.02 Å, which is averaged out in the structure that is given.", "Calculated moments can open a gap as narrow as this crystal's in one that is really a metal, as r²SCAN's do in TaSe₂, though a real gap may also be wider."]}, "run_times": {"this_property": ["r²SCAN single point with band energies, 7 runs (24 atoms, 160 k-points, spin-polarised): from 16 s (bands at 64 k-points) to 2.1 min (bands at 320 k-points) on 16 vCPUs, summing to 7.1 min.", "BoltzTraP2, band interpolation and Boltzmann transport (24 atoms, 18 bands, 592 irreducible k-points): 35 s on 4 vCPUs (AMD EPYC).", "Together these used 1.9 vCPU-hours."]}}